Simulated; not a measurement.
{"formula": "LaY", "space_group": "R3m", "property": "a calculation that gave no result", "of": {"calculation": "a calculation of field gradients", "settings": {"element": "La", "spin_orbit": false}}, "method": {"name": "a calculation of field gradients, for the crystal as relaxed in r²SCAN", "program": "dft"}, "notes": ["The remaining notes are on the crystal's structure and ground state.", "r²SCAN can give a metal moments that are too large, or that the real one lacks, and can choose the wrong order."], "structure": {"cell": {"a": 3.721, "c": 53.645}, "sites": [["La", "3a", 0, 0, 0], ["La", "3a", 0, 0, 0.111], ["La", "3a", 0, 0, 0.5026], ["Y", "3a", 0, 0, 0.3883], ["Y", "3a", 0, 0, 0.6115], ["Y", "3a", 0, 0, 0.891]], "relaxed_in": "r²SCAN", "starting_structure": "a calculated one from the Materials Project"}, "ground_state": {"method": "r²SCAN", "program": "dft", "energy_above_hull_meV_per_atom": 2, "magnetic_order": "ferrimagnetic"}, "notes_on_the_results": {"notes": ["The electrons settled in another state when they were calculated again."]}, "run_times": {"this_calculation": ["r²SCAN single point with electric field gradients, 3 runs (6 atoms, spin-polarised): from 3.6 min (1,323 k-points) to 11 min (1,936 k-points) on 16 vCPUs (Intel Xeon), summing to 20 min."]}}